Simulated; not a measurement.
{"formula": "TlIF", "space_group": "P2_1/c", "property": "electric field gradients and quadrupole couplings", "method": {"name": "r²SCAN+rVV10", "program": "dft", "known_error": "In our tests on 74 crystals, 83 quadrupole couplings of various elements lay typically 10% from the measured ones, and within 25% four times in five, though small ones can be far off."}, "notes": ["The gradients are for atoms at rest. Vzz is the tensor's principal value of largest size. A coupling is the size of eQVzz/h, for the isotope's tabulated quadrupole moment Q (Stone, IAEA, INDC(NDS)-0833, 2021).", "Spin–orbit coupling is left out, which can move the gradients at and beside Tl and I. In our tests it moved some heavy elements' by next to nothing, and Bi's in Bi₂Se₃ by over half.", "We haven't compared a gradient at Tl with measurement, so the known error doesn't cover it.", "The remaining notes are on the crystal's structure and ground state.", "The gap of a halide in r²SCAN+rVV10 is typically 25 to 35% too narrow, by our tests.", "With spin–orbit coupling a gap in r²SCAN+rVV10 is usually too narrow, so it needn't be nearer the real one than the gap without."], "structure": {"cell": {"a": 7.611, "b": 7.119, "c": 7.026, "beta": 118.2}, "sites": [["Tl", "4e", 0.1909, 0.094, 0.412], ["I", "4e", 0.3408, 0.5958, 0.4953], ["F", "4e", 0.0242, 0.7252, 0.9397]], "relaxed_in": "r²SCAN+rVV10", "starting_structure": "a calculated one from the Alexandria database"}, "values": {"sites": {"Tl": {"Vzz_1e21_V_per_m2": 9.79, "asymmetry": 0.52}, "I": {"Vzz_1e21_V_per_m2": 124, "asymmetry": 0.06, "Vzz_axis": "along its bonds to F and I", "isotope": "127I", "quadrupole_coupling_size_MHz": 2066, "highest_NQR_line_MHz": 620}, "F": {"Vzz_1e21_V_per_m2": 4.16, "asymmetry": 0.4}}}, "ground_state": {"method": "r²SCAN+rVV10", "program": "dft", "energy_above_hull_meV_per_atom": 56, "magnetic_order": "none"}, "notes_on_the_results": {"notes": ["Among the atoms of I, Vzz lies along 2 different directions.", "By Löwdin's projections, I's p orbital along the axis of Vzz holds 1.10 electrons, and the two across it 1.87 each on average. These counts move charge from anions to cations, so they compare only between sites with like neighbours, and to about 0.03 electron. In our tests such counts followed large changes of a gradient, but not always those of about 10%."]}, "run_times": {"this_property": ["r²SCAN+rVV10 single point with electric field gradients (12 atoms, 120 k-points): 9 s on 16 vCPUs (Intel Xeon).", "r²SCAN+rVV10 single point (12 atoms, 120 k-points): 12 s on 16 vCPUs (Intel Xeon).", "Together these used 5.6 vCPU-minutes."]}}